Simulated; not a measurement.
{"formula": "SrPtF5", "space_group": "C2/c", "property": "band gap", "method": {"name": "HSE06, without phonons or spin–orbit coupling, but for the values that name the coupling", "program": "dft", "known_error": "In our tests HSE06 closed several narrow gaps, of up to 0.3 eV, and an optical one of 0.75 eV. A zero can also be false where the real crystal has a lower symmetry."}, "notes": ["The calculation keeps the crystal's symmetry, so it could miss a gap that needs orbitals or charges to order, or atoms to pair."], "caution": "The crystal's structure or ground state is in some doubt; see the notes after the results.", "values": {"band_gap_eV": 0.0, "band_gap_with_spin_orbit_eV": 0.0}, "structure": {"cell": {"a": 9.654, "b": 6.5, "c": 8.668, "beta": 116.71}, "sites": [["Sr", "4e", 0, 0.4541, 0.25], ["Pt", "4a", 0, 0, 0], ["F", "4e", 0, 0.064, 0.25], ["F", "8f", 0.0073, 0.3029, 0.9797], ["F", "8f", 0.2273, 0.0136, 0.6148]], "relaxed_in": "r²SCAN", "starting_structure": "a calculated one from the Alexandria database"}, "ground_state": {"method": "r²SCAN", "program": "dft", "energy_above_hull_meV_per_atom": 131, "band_gap_eV": 0.0, "band_gap_with_spin_orbit_eV": 0.0, "magnetic_order": "none"}, "notes_on_the_results": {"notes": ["The valence and conduction bands overlap, by at least 0.06 eV.", "When HSE06 is made self-consistent with spin–orbit coupling, any gap is still under 0.05 eV.", "The remaining notes are on the crystal's structure and ground state.", "The ground state's bands, in r²SCAN, touch or overlap only slightly, and that functional can close a real gap."]}, "run_times": {"this_property": ["HSE06 single point with band energies (14 atoms, 63 k-points, bands at 9 k-points): 22 s on 16 vCPUs (AMD EPYC).", "HSE06 single point (14 atoms, 63 k-points): 19 s on 16 vCPUs (AMD EPYC).", "HSE06+SOC single point with band energies (14 atoms, 63 k-points, bands at 3 k-points): 2.5 min on 32 vCPUs (AMD EPYC).", "Together these used 93 vCPU-minutes."]}}